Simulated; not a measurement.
{"formula": "Ag2Sn3Se6", "space_group": "C2/m", "property": "electric field gradients and quadrupole couplings", "method": {"name": "r²SCAN", "program": "dft", "known_error": "In our tests on 74 crystals, 83 quadrupole couplings of various elements lay typically 10% from the measured ones, and within 25% four times in five, though small ones can be far off."}, "notes": ["The gradients are for atoms at rest. Vzz is the tensor's principal value of largest size. A site's number counts its element's sites in the structure's order.", "Spin–orbit coupling is left out, which can move the gradients at and beside Sn. In our tests it moved some heavy elements' by next to nothing, and Bi's in Bi₂Se₃ by over half."], "caution": "Some of these results are doubtful; see the notes after them.", "values": {"sites": {"Ag": {"Vzz_1e21_V_per_m2": 0.44, "asymmetry": 0.78, "Vzz_axis": "towards a neighbouring Se"}, "Sn1": {"Vzz_1e21_V_per_m2": 2.17, "asymmetry": 0.91}, "Sn2": {"Vzz_1e21_V_per_m2": 1.58, "asymmetry": 0.31}, "Se1": {"Vzz_1e21_V_per_m2": -6.03, "asymmetry": 0.41}, "Se2": {"Vzz_1e21_V_per_m2": -5.75, "asymmetry": 0.1}}}, "structure": {"cell": {"a": 6.864, "b": 11.894, "c": 6.969, "beta": 109.4}, "sites": [["Ag", "4g", 0, 0.1657, 0], ["Sn", "2c", 0, 0, 0.5], ["Sn", "4h", 0, 0.3328, 0.5], ["Se", "4i", 0.246, 0, 0.2483], ["Se", "8j", 0.2476, 0.1688, 0.7469]], "relaxed_in": "r²SCAN", "starting_structure": "a calculated one from the Alexandria database"}, "ground_state": {"method": "r²SCAN", "program": "dft", "energy_above_hull_meV_per_atom": 6, "magnetic_order": "none"}, "notes_on_the_results": {"notes": ["At Ag, a coarser mesh of k-points changes the gradient by 14%.", "By Löwdin's projections, Ag's d orbitals hold 9.85 electrons, and dxy + dx²−y² − (dxz + dyz)/2 − dz² is 0.00, with z along the axis of Vzz. These counts move charge from anions to cations, so they compare only between sites with like neighbours, and to about 0.03 electron. A positive imbalance makes Vzz more positive, but uneven p orbitals, which aren't counted, often outweigh it.", "At Sn1, Sn2, Se1 and Se2, a coarser mesh of k-points may change the gradient by up to a quarter, or by 0.04 × 10²¹ V/m² where it is small.", "Where the asymmetry is near 1, Vzz's sign and axis say little."]}, "run_times": {"this_property": ["r²SCAN single point with electric field gradients, 2 runs (11 atoms): 13 s (7×7×7 k-mesh) and 23 s (768 k-points) on 16 vCPUs (AMD EPYC).", "r²SCAN single point (11 atoms, 7×7×7 k-mesh): 26 s on 16 vCPUs (AMD EPYC).", "Together these used 17 vCPU-minutes."]}}